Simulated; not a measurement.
{"formula": "Fe3Pt", "space_group": "Pm-3m", "property": "relaxed structure and ground state", "method": {"name": "optB88-vdW", "program": "VASP 6.6.1", "in_general": "The crystal is relaxed with density functional theory in VASP, a plane-wave PAW code, using optB88-vdW, a nonlocal van der Waals functional, with spin. DFT starts from a learned potential's guess (PET-MAD or PET-OMat) where that lies near the starting structure, and from the starting structure too where the guess goes far. A few collinear magnetic orders are tried wherever a moment survives, and the relaxation keeps the starting symmetry unless such an order lowers it. All this is at 0 K, for perfectly ordered crystals, without zero-point energy, spin–orbit coupling or a Hubbard U. VASP gives the energies, forces and stresses, and our own optimiser moves the atoms and the cell, with the stress corrected for the finite cutoff.", "caveats": ["This functional's exchange is a GGA's, which makes a magnetic insulator's gap far too narrow, or closes it. In our test rev-vdW-DF2 gave NiCl₂ 1.0 eV, where HSE06 gave 4.2."]}, "notes": ["This functional's exchange is a GGA's, which makes a magnetic insulator's gap far too narrow, or closes it. In our test rev-vdW-DF2 gave NiCl₂ 1.0 eV, where HSE06 gave 4.2."], "values": {"volume_Å3_per_atom": 12.99, "density_g_per_cm3": 11.59, "formation_energy_eV_per_atom": -0.06, "band_gap_eV": 0.0, "magnetic_order": "ferromagnetic", "net_spin_moment_μB_per_formula_unit": 8.43, "largest_atomic_spin_moment_μB": 2.72}, "structure": {"cell": {"a": 3.731}, "sites": [["Fe", "3c", 0, 0.5, 0.5], ["Pt", "1a", 0, 0, 0]], "relaxed_in": "optB88-vdW", "starting_structure": "a measured one from the Crystallography Open Database", "before_relaxation": {"space_group": "Pm-3m", "cell": {"a": 3.73}, "sites": [["Fe", "3c", 0, 0.5, 0.5], ["Pt", "1a", 0, 0, 0]]}}, "measured": ["Measured at an unlisted temperature: a = 3.730 Å (Buschow et al., Journal of Magnetism and Magnetic Materials 38, 1, 1983; COD 1523353). The relaxed volume is 0.1% larger."], "notes_on_the_results": {"notes": ["Relaxed Fe₃Pt: space group Pm-3m, 4 atoms in the primitive cell, 12.99 Å³ per atom, 11.59 g/cm³", "Neighbours: Fe has 8 Fe at 2.64 Å and 4 Pt at 2.64 Å [cuboctahedron]. Pt has 12 Fe at 2.64 Å [cuboctahedron]. The shortest Pt–Pt distance is 3.73 Å.", "Formation energy: −0.060 eV per atom, from ferromagnetic bcc Fe (space group Im-3m) and fcc Pt (space group Fm-3m).", "Magnetism: ferromagnetic, with a net moment of 8.43 μB per formula unit (μ₀M = 1.891 T). The moments within atomic spheres, whose radii are about 0.4 of each atom's shortest bond and so grow with it, are Fe 2.72, Pt 0.40 μB.", "This is the lowest state found from nine collinear starts. On the structure relaxed from parallel spins, rougher runs with fewer k-points give the states these energies in meV per Fe, by the share of Fe–Fe pairs that are opposed: parallel, 0; 1/3 at 2.64 Å and 1/3 at 3.73 Å, +24; 1/4 at 2.64 Å and half at 3.73 Å, +49; 2/3 at 2.64 Å and 1/3 at 3.73 Å, +54. With each relaxed and with the full k-points, the best other state lies 27 meV per Fe higher. The list leaves out further states, from +69 up.", "Band gap (optB88-vdW): none, so it is a metal. The density of states at the Fermi level, averaged over about 0.1 eV, is 1.10 per eV per atom. Its spin polarisation is 62%, in favour of the minority spin."]}, "run_times": {"this_calculation": ["VASP, optB88-vdW single point, 11 runs: from 17 s (4 atoms, 5×5×5 k-mesh, spin-polarised, light settings) to 9.8 min (8 atoms, 1,000 k-points, spin-polarised) on 16 vCPUs, summing to 26 min.", "VASP, optB88-vdW single point (16 atoms, 108 k-points, spin-polarised, light settings): 4.8 min on 32 vCPUs (AMD EPYC).", "The learned potential PET-OMat, finite-difference Hessian to precondition DFT's relaxation, 4 runs: from 9 s (8 atoms) to 10 s (4 atoms) on 4 vCPUs (AMD EPYC), summing to 38 s.", "VASP, optB88-vdW relaxation, 4 runs (spin-polarised): from 1.7 min (4 atoms, 500 k-points, 3 steps) to 12 min (8 atoms, 192 k-points, 5 steps) on 16 vCPUs, summing to 28 min.", "VASP, optB88-vdW single point with band energies (4 atoms, 2,000 k-points, bands at 85 k-points, spin-polarised): 85 s on 16 vCPUs (AMD EPYC).", "Together these used 18 vCPU-hours."]}}